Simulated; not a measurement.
{"formula": "Yb2Ti2O7", "space_group": "Fd-3m", "property": "band gap", "method": {"name": "HSE06, without phonons or spin–orbit coupling", "program": "dft", "known_error": "We have no test on such magnets, and in our tests on 44 magnetic insulators of 3d metals HSE06 missed the measured gap by 0.7 eV on average."}, "notes": ["Spin–orbit coupling, which is left out, splits a partly filled f shell, and may change this gap markedly.", "The remaining notes are on the crystal's structure and ground state.", "r²SCAN binds trivalent Yb too weakly, by about 0.6 eV for each Yb atom beyond its usual error, and divalent YbCl₂ by 0.4, in our tests against measurement. It also puts Yb's filled 4f levels too high, which narrows the gap of a compound of divalent Yb or closes it.", "r²SCAN can choose the wrong magnetic order, or give one to a crystal that really has none."], "caution": "The crystal's structure or ground state is in some doubt; see the notes after the results.", "structure": {"origin_choice": 2, "cell": {"a": 10.016}, "sites": [["Yb", "16c", 0, 0, 0], ["Ti", "16d", 0.5, 0.5, 0.5], ["O", "8a", 0.125, 0.125, 0.125], ["O", "48f", 0.4185, 0.125, 0.125]], "relaxed_in": "r²SCAN", "starting_structure": "a measured one from the Crystallography Open Database"}, "values": {"band_gap_eV": 4.15, "gap_type": "direct", "valence_top_at": "Γ", "conduction_bottom_at": "Γ", "least_direct_gap_eV": 4.15, "band_gap_with_spin_orbit_eV": null}, "ground_state": {"method": "r²SCAN", "program": "dft", "energy_above_hull_meV_per_atom": 0, "band_gap_eV": 0.67, "band_gap_with_spin_orbit_eV": 0.57, "magnetic_order": "ferromagnetic", "kind_of_order_is_decided_in_this_method": false}, "notes_on_the_results": {"notes": ["Both edges belong to the minority spin.", "The valence bands are as high at X, to within 0.01 eV.", "HSE06 with spin–orbit coupling isn't set up here for magnets. The change that the coupling makes in r²SCAN would leave a gap of 4.05 eV, but what it does to this partly filled shell there needn't hold in HSE06.", "The remaining notes are on the crystal's structure and ground state.", "The magnetic order is undecided, since the lowest states are too close to rank with confidence.", "The gap depends on the order: in r²SCAN and on the same k-points, another state, with opposed spins and no net moment, has a gap that is 0.08 eV wider."]}, "run_times": {"this_property": ["HSE06 single point with band energies (22 atoms, 3×3×3 k-mesh, bands at 1 k-point, spin-polarised): 85 s on 16 vCPUs (AMD EPYC)."]}}